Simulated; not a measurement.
{"material": "Ge/ZnS₀.₂₅Se₀.₅Te₀.₂₅ on GaAs(110)", "family": "junctions between semiconductors of different families", "design": {"substrate": "GaAs", "face": "110", "first": "Ge", "second": "ZnS0.25Se0.5Te0.25"}, "junction": "Ge/ZnS₀.₂₅Se₀.₅Te₀.₂₅ on GaAs(110)", "substrate": "GaAs", "face": "110", "method": "VASP. Each layer is strained to the substrate's lattice and relaxed in r²SCAN+rVV10. Its band edges are HSE06's, plus the shift that spin–orbit coupling gives the valence edge in r²SCAN. A superlattice of the two, relaxed in r²SCAN, lines them up. An alloy's conduction edge is the centre of its lowest unfolded valley. Its valence edge comes from the centre of its cell's three top levels, split again by the standard three-band formula, with its parents' calculated splitting under this strain and the cell's own strength of spin–orbit coupling.", "check_against_measurements": {"summary": "Against 14 measured junctions between families, the barrier for holes missed by 0.38 eV on average and by up to 0.75. Ten have germanium or its tin alloy as one side, six of them from one laboratory, and all ten steps came out too large in size. Only two join a III–V to a II–VI, and both came out about 0.2 eV too small. The other two, with silicon and copper chloride, came out 0.6 eV too small, and silicon-rich layers were left out of these rules after that was seen. Ten were measured on (001), where the offset depends on the interface's make-up, and all were calculated on (110). Barriers for electrons missed by 0.34 on average, their changes were no better than predicting none, and the gaps weren't scored.", "properties": {"barrier for holes": {"bar": "missed, with values 0.38 eV off on average against a bar of 0.34, though its error in a change is 0.17 where predicting no change has 0.49", "least_change_taken_as_resolved": "0.65 eV"}}, "failed": {"barrier for electrons": "an error in a change of 0.34 eV, against a bar of 0.17 and 0.33 for predicting no change"}}, "limits": "The atoms are at rest and the interfaces abrupt. Each layer is taken as coherent and uniform, whether or not it could be grown so. This method's gaps are mostly too small, by up to about 0.3 eV in cubic III–V compounds, 0.5 in cubic II–VI ones and 0.9 in ZnO, so it can close a narrow gap that is really open. Real interfaces between families mix and dope each other, which is left out. Against the centre of the top levels in cells of 256 atoms, in r²SCAN without spin–orbit coupling, an alloy's valence edge was mostly within 0.04 eV, but up to 0.12 too low in alloys of very unlike anions, whose highest, partly localised level lay up to 0.18 above it. The small cell also mixes the valleys, so the conduction edge can lie 0.3 eV above the cell's lowest level, and is then uncertain by about 0.1.", "definition": "A barrier is the step in energy that a carrier meets in passing from the first layer into the second, as the mean of the superlattice's two interfaces. For electrons it is the second layer's conduction edge less the first's, and for holes the first layer's valence edge less the second's.", "barriers_eV": {"HSE06": {"electrons": 0.08, "holes": 1.237}, "HSE06 with spin–orbit coupling": {"electrons": 0.08, "holes": 1.175}}, "alignment_as_calculated": "of type I, with both carriers in the first layer, though its smaller barrier is near enough to zero for the method's error to change the type", "first_layer": {"material": "Ge", "cell": "four atoms", "unstrained_a_by_Vegards_law_A": 5.65, "mean_strain_in_plane_percent": 0.02, "strain_along_growth_axis_percent": 0.04, "mean_tensile_stress_in_plane_GPa": -0.0, "mean_bond_lengths_A": {"Ge–Ge": 2.447}, "band_gap_eV": {"HSE06": 0.806, "HSE06 with spin–orbit coupling": 0.711}, "HSE06_valleys_above_conduction_edge_eV": {"L": [0.0, 0.0, -0.0, -0.0], "Γ": [0.08], "Δ": [0.24, 0.24, 0.24], "X": [0.44, 0.44, 0.44]}, "r2SCAN_splitting_of_top_two_valence_bands_eV": 0.002, "structure_before_relaxing": {"cell_A": [[3.996, 0.0, 0.0], [0.0, 5.651, 0.0], [0.0, 0.0, 3.995]], "symbols": ["Ge", "Ge", "Ge", "Ge"], "positions_A": [[0.0, 0.0, 0.999], [0.0, 1.413, 2.996], [1.998, 2.826, 2.996], [1.998, 4.238, 0.999]]}, "structure_after_relaxing": {"cell_A": [[3.996, 0.0, 0.0], [0.0, 5.651, 0.0], [0.0, 0.0, 3.997]], "symbols": ["Ge", "Ge", "Ge", "Ge"], "positions_A": [[0.0, 0.0, 0.999], [-0.0, 1.413, 2.998], [1.998, 2.826, 2.998], [1.998, 4.238, 0.999]]}}, "second_layer": {"material": "ZnS0.25Se0.5Te0.25", "cell": "one special quasirandom structure of 32 atoms", "unstrained_a_by_Vegards_law_A": 5.688, "mean_strain_in_plane_percent": -0.65, "strain_along_growth_axis_percent": 0.55, "mean_tensile_stress_in_plane_GPa": -0.8, "mean_bond_lengths_A": {"Zn–S": 2.363, "Zn–Se": 2.448, "Zn–Te": 2.582}, "band_gap_eV": {"HSE06": 2.124, "HSE06 with spin–orbit coupling": 1.966}, "HSE06_valleys_above_conduction_edge_eV": {"Γ": [0.0], "L": [1.19, 1.19, 1.1, 1.09], "X": [1.27, 1.27, 1.17], "Δ": [1.37, 1.36, 1.27]}, "splitting_of_top_two_valence_bands_from_its_parents_under_this_strain_eV": 0.045, "small_cells_own_highest_level_above_the_valence_edge_eV": 0.114, "structure_before_relaxing": {"cell_A": [[7.992, 0.0, 0.0], [0.0, 11.302, 0.0], [0.0, 0.0, 8.076]], "symbols": ["Zn", "S", "Zn", "Se", "Zn", "Te", "Zn", "Se", "Zn", "Se", "Zn", "Te", "Zn", "Te", "Zn", "Se", "Zn", "Se", "Zn", "S", "Zn", "Te", "Zn", "Se", "Zn", "Se", "Zn", "S", "Zn", "Se", "Zn", "S"], "positions_A": [[0.0, 0.0, 1.009], [0.0, 1.413, 3.028], [1.998, 2.826, 3.028], [1.998, 4.238, 1.009], [0.0, 0.0, 5.047], [0.0, 1.413, 7.066], [1.998, 2.826, 7.066], [1.998, 4.238, 5.047], [0.0, 5.651, 1.009], [0.0, 7.064, 3.028], [1.998, 8.476, 3.028], [1.998, 9.889, 1.009], [0.0, 5.651, 5.047], [0.0, 7.064, 7.066], [1.998, 8.476, 7.066], [1.998, 9.889, 5.047], [3.996, 0.0, 1.009], [3.996, 1.413, 3.028], [5.994, 2.826, 3.028], [5.994, 4.238, 1.009], [3.996, 0.0, 5.047], [3.996, 1.413, 7.066], [5.994, 2.826, 7.066], [5.994, 4.238, 5.047], [3.996, 5.651, 1.009], [3.996, 7.064, 3.028], [5.994, 8.476, 3.028], [5.994, 9.889, 1.009], [3.996, 5.651, 5.047], [3.996, 7.064, 7.066], [5.994, 8.476, 7.066], [5.994, 9.889, 5.047]]}, "structure_after_relaxing": {"cell_A": [[7.992, 0.0, 0.0], [0.0, 11.302, 0.0], [0.0, 0.0, 8.088]], "symbols": ["Zn", "S", "Zn", "Se", "Zn", "Te", "Zn", "Se", "Zn", "Se", "Zn", "Te", "Zn", "Te", "Zn", "Se", "Zn", "Se", "Zn", "S", "Zn", "Te", "Zn", "Se", "Zn", "Se", "Zn", "S", "Zn", "Se", "Zn", "S"], "positions_A": [[-0.149, 0.007, 1.168], [-0.055, 1.416, 3.04], [1.931, 2.722, 3.03], [2.003, 4.248, 1.082], [-0.084, -0.051, 4.898], [-0.038, 1.404, 7.069], [1.99, 2.979, 7.082], [2.008, 4.24, 4.988], [-0.072, 5.566, 1.116], [-0.056, 7.057, 3.034], [2.006, 8.333, 3.107], [2.004, 9.873, 1.055], [-0.022, 5.592, 4.95], [-0.042, 7.046, 7.074], [2.088, 8.48, 6.973], [2.001, 9.886, 4.984], [4.153, -0.02, 1.118], [4.029, 1.43, 3.044], [6.034, 2.823, 2.979], [5.983, 4.248, 1.08], [4.078, -0.088, 4.946], [4.036, 1.42, 7.066], [6.005, 3.069, 7.145], [5.984, 4.225, 4.996], [4.062, 5.63, 1.042], [4.051, 7.041, 3.043], [5.981, 8.545, 3.036], [5.995, 9.868, 1.068], [4.024, 5.657, 5.045], [4.054, 7.048, 7.079], [5.926, 8.666, 7.075], [5.992, 9.868, 4.998]]}}, "superlattice_before_relaxing": {"cell_A": [[7.992, 0.0, 0.0], [0.0, 11.302, 0.0], [0.0, 0.0, 32.163]], "symbols": ["Ge", "Ge", "Ge", "Ge", "Ge", "Ge", "Ge", "Ge", "Ge", "Ge", "Ge", "Ge", "Ge", "Ge", "Ge", "Ge", "Ge", "Ge", "Ge", "Ge", "Ge", "Ge", "Ge", "Ge", "Ge", "Ge", "Ge", "Ge", "Ge", "Ge", "Ge", "Ge", "Ge", "Ge", "Ge", "Ge", "Ge", "Ge", "Ge", "Ge", "Ge", "Ge", "Ge", "Ge", "Ge", "Ge", "Ge", "Ge", "Ge", "Ge", "Ge", "Ge", "Ge", "Ge", "Ge", "Ge", "Ge", "Ge", "Ge", "Ge", "Ge", "Ge", "Ge", "Ge", "Zn", "S", "Zn", "Se", "Zn", "Te", "Zn", "Se", "Zn", "Se", "Zn", "Te", "Zn", "Te", "Zn", "Se", "Zn", "Se", "Zn", "S", "Zn", "Te", "Zn", "Se", "Zn", "Se", "Zn", "S", "Zn", "Se", "Zn", "S", "Zn", "S", "Zn", "Se", "Zn", "Te", "Zn", "Se", "Zn", "Se", "Zn", "Te", "Zn", "Te", "Zn", "Se", "Zn", "Se", "Zn", "S", "Zn", "Te", "Zn", "Se", "Zn", "Se", "Zn", "S", "Zn", "Se", "Zn", "S"], "positions_A": [[0.0, 0.0, 0.999], [0.0, 1.413, 2.998], [1.998, 2.826, 2.998], [1.998, 4.238, 0.999], [0.0, 0.0, 4.996], [0.0, 1.413, 6.994], [1.998, 2.826, 6.994], [1.998, 4.238, 4.996], [0.0, 0.0, 8.993], [0.0, 1.413, 10.991], [1.998, 2.826, 10.991], [1.998, 4.238, 8.993], [0.0, 0.0, 12.99], [0.0, 1.413, 14.988], [1.998, 2.826, 14.988], [1.998, 4.238, 12.99], [0.0, 5.651, 0.999], [0.0, 7.064, 2.998], [1.998, 8.477, 2.998], [1.998, 9.889, 0.999], [0.0, 5.651, 4.996], [0.0, 7.064, 6.994], [1.998, 8.477, 6.994], [1.998, 9.889, 4.996], [0.0, 5.651, 8.993], [0.0, 7.064, 10.991], [1.998, 8.477, 10.991], [1.998, 9.889, 8.993], [0.0, 5.651, 12.99], [0.0, 7.064, 14.988], [1.998, 8.477, 14.988], [1.998, 9.889, 12.99], [3.996, 0.0, 0.999], [3.996, 1.413, 2.998], [5.994, 2.826, 2.998], [5.994, 4.238, 0.999], [3.996, 0.0, 4.996], [3.996, 1.413, 6.994], [5.994, 2.826, 6.994], [5.994, 4.238, 4.996], [3.996, 0.0, 8.993], [3.996, 1.413, 10.991], [5.994, 2.826, 10.991], [5.994, 4.238, 8.993], [3.996, 0.0, 12.99], [3.996, 1.413, 14.988], [5.994, 2.826, 14.988], [5.994, 4.238, 12.99], [3.996, 5.651, 0.999], [3.996, 7.064, 2.998], [5.994, 8.477, 2.998], [5.994, 9.889, 0.999], [3.996, 5.651, 4.996], [3.996, 7.064, 6.994], [5.994, 8.477, 6.994], [5.994, 9.889, 4.996], [3.996, 5.651, 8.993], [3.996, 7.064, 10.991], [5.994, 8.477, 10.991], [5.994, 9.889, 8.993], [3.996, 5.651, 12.99], [3.996, 7.064, 14.988], [5.994, 8.477, 14.988], [5.994, 9.889, 12.99], [7.843, 0.007, 17.155], [7.937, 1.416, 19.027], [1.931, 2.722, 19.017], [2.003, 4.248, 17.07], [7.908, 11.251, 20.886], [7.954, 1.404, 23.056], [1.99, 2.979, 23.07], [2.008, 4.24, 20.975], [7.92, 5.566, 17.103], [7.936, 7.057, 19.022], [2.006, 8.333, 19.094], [2.004, 9.873, 17.043], [7.969, 5.592, 20.937], [7.95, 7.046, 23.061], [2.088, 8.48, 22.961], [2.001, 9.886, 20.971], [4.153, 11.282, 17.105], [4.029, 1.43, 19.031], [6.034, 2.823, 18.967], [5.983, 4.248, 17.067], [4.078, 11.214, 20.933], [4.036, 1.42, 23.054], [6.005, 3.069, 23.132], [5.984, 4.225, 20.983], [4.062, 5.63, 17.029], [4.051, 7.041, 19.03], [5.981, 8.545, 19.023], [5.995, 9.868, 17.055], [4.024, 5.657, 21.032], [4.054, 7.048, 23.066], [5.926, 8.666, 23.062], [5.992, 9.868, 20.985], [7.843, 0.007, 25.243], [7.937, 1.416, 27.115], [1.931, 2.722, 27.105], [2.003, 4.248, 25.158], [7.908, 11.251, 28.973], [7.954, 1.404, 31.144], [1.99, 2.979, 31.158], [2.008, 4.24, 29.063], [7.92, 5.566, 25.191], [7.936, 7.057, 27.11], [2.006, 8.333, 27.182], [2.004, 9.873, 25.131], [7.969, 5.592, 29.025], [7.95, 7.046, 31.149], [2.088, 8.48, 31.049], [2.001, 9.886, 29.059], [4.153, 11.282, 25.193], [4.029, 1.43, 27.119], [6.034, 2.823, 27.055], [5.983, 4.248, 25.155], [4.078, 11.214, 29.021], [4.036, 1.42, 31.142], [6.005, 3.069, 31.22], [5.984, 4.225, 29.071], [4.062, 5.63, 25.117], [4.051, 7.041, 27.118], [5.981, 8.545, 27.111], [5.995, 9.868, 25.143], [4.024, 5.657, 29.12], [4.054, 7.048, 31.154], [5.926, 8.666, 31.15], [5.992, 9.868, 29.073]]}, "superlattice_after_relaxing": {"cell_A": [[7.992, 0.0, 0.0], [0.0, 11.302, 0.0], [0.0, 0.0, 32.163]], "symbols": ["Ge", "Ge", "Ge", "Ge", "Ge", "Ge", "Ge", "Ge", "Ge", "Ge", "Ge", "Ge", "Ge", "Ge", "Ge", "Ge", "Ge", "Ge", "Ge", "Ge", "Ge", "Ge", "Ge", "Ge", "Ge", "Ge", "Ge", "Ge", "Ge", "Ge", "Ge", "Ge", "Ge", "Ge", "Ge", "Ge", "Ge", "Ge", "Ge", "Ge", "Ge", "Ge", "Ge", "Ge", "Ge", "Ge", "Ge", "Ge", "Ge", "Ge", "Ge", "Ge", "Ge", "Ge", "Ge", "Ge", "Ge", "Ge", "Ge", "Ge", "Ge", "Ge", "Ge", "Ge", "Zn", "S", "Zn", "Se", "Zn", "Te", "Zn", "Se", "Zn", "Se", "Zn", "Te", "Zn", "Te", "Zn", "Se", "Zn", "Se", "Zn", "S", "Zn", "Te", "Zn", "Se", "Zn", "Se", "Zn", "S", "Zn", "Se", "Zn", "S", "Zn", "S", "Zn", "Se", "Zn", "Te", "Zn", "Se", "Zn", "Se", "Zn", "Te", "Zn", "Te", "Zn", "Se", "Zn", "Se", "Zn", "S", "Zn", "Te", "Zn", "Se", "Zn", "Se", "Zn", "S", "Zn", "Se", "Zn", "S"], "positions_A": [[0.003, -0.027, 1.176], [0.008, 1.581, 3.026], [2.009, 3.0, 3.019], [2.01, 4.326, 0.956], [0.006, 0.16, 5.03], [0.004, 1.565, 7.034], [2.005, 2.972, 7.045], [1.999, 4.379, 5.04], [0.006, 0.146, 9.025], [0.011, 1.547, 11.03], [2.003, 2.973, 11.05], [2.003, 4.387, 9.044], [0.002, 0.158, 13.044], [-0.039, 1.48, 15.102], [1.997, 2.829, 14.953], [2.002, 4.399, 13.053], [0.002, 5.679, 1.211], [0.007, 7.236, 3.081], [2.003, 8.636, 3.061], [2.027, 9.922, 0.999], [0.004, 5.793, 5.05], [0.003, 7.211, 7.036], [2.003, 8.62, 7.034], [2.001, 10.044, 5.05], [0.004, 5.797, 9.025], [0.012, 7.217, 11.006], [2.002, 8.638, 11.013], [2.004, 10.04, 9.019], [-0.004, 5.815, 12.992], [-0.025, 7.069, 15.072], [1.995, 8.415, 14.859], [2.002, 10.035, 13.02], [4.0, 0.018, 1.232], [4.001, 1.594, 3.079], [5.996, 2.993, 3.026], [5.99, 4.324, 0.972], [4.002, 0.148, 5.051], [4.005, 1.564, 7.04], [6.0, 2.976, 7.045], [6.005, 4.377, 5.041], [4.001, 0.146, 9.024], [3.992, 1.548, 11.018], [5.996, 2.949, 11.042], [5.999, 4.382, 9.048], [3.998, 0.162, 13.024], [4.035, 1.478, 15.076], [5.994, 2.918, 14.927], [5.995, 4.422, 13.002], [4.002, 5.734, 1.113], [4.0, 7.239, 3.043], [6.0, 8.633, 3.032], [5.971, 9.923, 0.955], [4.004, 5.782, 5.017], [4.004, 7.209, 7.013], [6.001, 8.627, 7.04], [6.003, 10.042, 5.036], [4.002, 5.799, 9.018], [3.992, 7.216, 11.009], [5.998, 8.617, 11.056], [5.998, 10.035, 9.05], [4.005, 5.82, 13.008], [4.019, 7.067, 15.105], [5.995, 8.521, 14.987], [5.994, 10.053, 13.058], [7.811, 0.049, 17.009], [7.931, 1.262, 19.034], [1.921, 2.551, 19.005], [1.985, 4.115, 17.074], [7.904, 11.1, 20.874], [7.946, 1.268, 23.024], [1.981, 2.84, 23.013], [2.004, 4.107, 20.929], [7.91, 5.543, 16.914], [7.934, 6.909, 18.965], [1.998, 8.192, 19.053], [1.988, 9.846, 17.048], [7.964, 5.457, 20.889], [7.945, 6.902, 23.025], [2.082, 8.34, 22.937], [1.997, 9.738, 20.939], [4.183, 11.281, 16.919], [4.024, 1.263, 18.999], [6.031, 2.659, 18.935], [6.001, 4.093, 17.016], [4.073, 11.071, 20.913], [4.024, 1.278, 23.028], [5.993, 2.928, 23.073], [5.974, 4.093, 20.929], [4.074, 5.535, 16.962], [4.046, 6.904, 19.022], [5.983, 8.401, 19.002], [6.009, 9.781, 17.05], [4.016, 5.531, 21.013], [4.047, 6.909, 23.047], [5.922, 8.52, 23.014], [5.986, 9.727, 20.955], [7.835, -0.134, 25.198], [7.93, 1.272, 27.072], [1.922, 2.574, 27.027], [1.997, 4.106, 25.097], [7.916, 11.078, 28.913], [7.992, 1.303, 31.053], [1.993, 2.975, 31.154], [2.005, 4.085, 28.975], [7.915, 5.425, 25.159], [7.929, 6.901, 27.097], [2.002, 8.175, 27.153], [1.994, 9.728, 25.108], [7.977, 5.433, 29.026], [7.987, 7.018, 31.098], [2.102, 8.566, 31.199], [1.996, 9.726, 29.028], [4.143, 11.141, 25.172], [4.026, 1.291, 27.102], [6.033, 2.687, 26.988], [5.978, 4.107, 25.095], [4.066, 11.038, 28.982], [4.0, 1.308, 31.093], [6.003, 2.964, 31.182], [5.985, 4.073, 29.005], [4.057, 5.484, 25.082], [4.051, 6.889, 27.089], [5.978, 8.397, 27.025], [5.986, 9.729, 25.079], [4.012, 5.493, 29.088], [4.011, 6.986, 31.084], [5.905, 8.625, 31.086], [5.992, 9.725, 28.959]]}, "run_times": ["r²SCAN+rVV10 relaxation of a strained layer in VASP, 2 runs (4 to 32 atoms): 121 to 2,719 s each on 16 vCPUs (AMD EPYC).", "r²SCAN and HSE06 levels of a strained layer in VASP, 2 runs (4 to 32 atoms): 413 to 2,241 s each on 16 vCPUs (AMD EPYC).", "r²SCAN levels of a strained layer, without and with spin–orbit coupling, in VASP, 2 runs (4 to 32 atoms): 45 to 830 s each on 16 vCPUs (AMD EPYC, Intel Xeon).", "r²SCAN relaxation of the superlattice in VASP (128 atoms): 3,759 s on 60 vCPUs (AMD EPYC)."]}